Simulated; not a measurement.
{"formula": "RuAsS", "space_group": "P2_1/c", "property": "surface energy and band edges", "of": {"face": "(0 1 0)", "termination": "AsS, with 2 Ru at 0.74 Å beneath it as cut"}, "method": {"name": "r²SCAN on a slab, with HSE06 for the band edges that are marked so", "program": "dft", "known_error": "In our tests on ten faces, ionisation energies were on average 0.4 eV off in HSE06 and 0.8 in r²SCAN, and up to 1.1 and 1.7 too low (MgO), and seven faces' affinities 0.3 and 0.4 eV off on average, and up to 0.9 and 1.2; the surface energy is untested."}, "notes": ["The band edges are the crystal's own, and leave out the face's states in the gap.", "The cut breaks 6.1 Ru–As (2.47 Å) and 6.1 Ru–S (2.34 Å) bonds per nm², for the two new faces together.", "The slab is bare and stoichiometric. A learned potential (PET-OMat) chose its cut and starting positions, from which r²SCAN relaxed it, with its middle held. A reconstruction may have been missed."], "structure": {"cell": {"a": 5.924, "b": 5.91, "c": 5.97, "beta": 111.15}, "sites": [["Ru", "4e", 0.216, 0.0052, 0.2036], ["As", "4e", 0.35, 0.6259, 0.1283], ["S", "4e", 0.1573, 0.126, 0.815]], "relaxed_in": "r²SCAN", "starting_structure": "a calculated one from the Materials Project", "slab": {"atoms": 36, "thickness_A": 17.7, "surface_cell": {"a": 5.92, "b": 5.97, "gamma": 111.2}}}, "values": {"surface_energy_J_per_m2": 1.3, "ionisation_energy_eV": 5.43, "electron_affinity_eV": 4.42, "ionisation_energy_hse06_eV": 5.75, "electron_affinity_hse06_eV": 4.19, "gap_at_face_eV": 0.37, "filled_surface_states_above_valence_top_eV": 0.51, "empty_surface_states_below_conduction_bottom_eV": 0.13, "tensile_surface_stress_averaged_over_directions_N_per_m": 0.4, "outer_atoms_move_out_from_slab_middle_A": {"S": 0.0, "As": -0.01}}, "ground_state": {"method": "r²SCAN", "program": "dft", "energy_above_hull_meV_per_atom": 0, "magnetic_order": "none"}, "notes_on_the_results": {"notes": ["The band edges in HSE06 rest on its gap for the crystal, of 1.56 eV. In our tests on eight semiconductors of Ru or Ir, HSE06's gaps were 0.3 eV wider than measured on average, and r²SCAN's were the nearer in six.", "The remaining notes are on the crystal's structure and ground state.", "At its size, the gap in r²SCAN is typically 20 to 40% too narrow, by our tests, and can be under half the real one."]}, "run_times": {"this_property": ["The learned potential PET-OMat, first guess at the structure, which DFT may not use (12 atoms): 8 s on 4 vCPUs (AMD EPYC).", "The learned potential PET-OMat, screening and relaxations of candidate slabs, 3 runs (at most 128 atoms): from 43 s (1 face) to 2.9 min (14 faces) on 16 vCPUs, summing to 4.6 min.", "r²SCAN relaxation in a fixed cell, 8 runs (cell with vacuum): from 11 s (24 atoms, 9 k-points, 7 steps) to 69 s (36 atoms, 49 k-points, 7 steps) on 16 vCPUs (AMD EPYC), summing to 3.9 min.", "r²SCAN single point, 8 runs: from 10 s (24 atoms, 16 k-points, cell with vacuum) to 75 s (36 atoms, 100 k-points, cell with vacuum) on 16 vCPUs (AMD EPYC), summing to 5.3 min.", "r²SCAN single point, 4 runs: from 14 s (24 atoms, 9 k-points, cell with vacuum) to 44 s (24 atoms, 25 k-points, cell with vacuum) on 4 vCPUs (AMD EPYC), summing to 88 s.", "HSE06 single point with band energies (12 atoms, 80 k-points, bands at 5 k-points): 30 s on 16 vCPUs (AMD EPYC).", "r²SCAN single point with band energies, 2 runs (12 atoms, bands at 1 k-point): 8 s (36 k-points) and 10 s (80 k-points) on 4 vCPUs (AMD EPYC).", "r²SCAN single point with band energies (36 atoms, 25 k-points, bands at 38 k-points, cell with vacuum): 58 s on 16 vCPUs (AMD EPYC).", "HSE06 single point, 3 runs (24 atoms, cell with vacuum): from 44 s (9 k-points) to 62 s (16 k-points) on 16 vCPUs (AMD EPYC), summing to 2.8 min.", "Together these used 4.9 vCPU-hours.", "These runs were for 3 cuts of its faces together."]}}